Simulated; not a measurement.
{"formula": "In5Ga3", "space_group": "Cmmm", "property": "optical response and colour of a metal", "method": {"name": "r²SCAN", "program": "dft", "known_error": "In our tests on 21 metals, its reflectance near 633 nm missed the measured one by 4 percentage points in the median, but by 19 to 28 in copper, TiN and AuAl₂, and in an earlier test by 38 in VN."}, "notes": ["The spectrum is that of independent particles, without local fields or spin–orbit coupling. The free electrons' damping isn't calculated, but taken as 0.1 eV. The transitions between bands are smeared by 0.1 eV, and their lifetimes, which would smooth peaks and dips, are left out.", "A reflectance is a flat surface's at normal incidence, and the colour is that of its mirror reflection in daylight. They and ε are means over polarisations. The film is free-standing and has that mean ε, and the sunlight is AM1.5G. The sphere is far smaller than the wavelength, and a value for a range is a mean over photon energy.", "The lowest plasmon is taken as the first energy at which ε₁ rises through zero with an ε₂ under 2, or under 5 if that zero is sharp. The strongest peak of energy loss can lie far higher. Over 8 eV ε₁ often grazes zero, so the plasmon can be many eV wide, and another zero could have counted. Its energy hasn't been tested against measurement."], "values": {"unscreened_plasma_energy_of_free_electrons_eV": 9.52, "least_unscreened_plasma_energy_over_polarisations_eV": 8.91, "polarisation_of_plasmon_and_onset": "none, as they are those of the mean ε", "lowest_plasmon_eV": 11.79, "interband_onset_eV": null, "reflectance_percent": {"450 nm": 91, "550 nm": 91, "633 nm": 91, "650 nm": 91}, "permittivity_at_633_nm": {"ε1": -46, "ε2": 15}, "interband_ε2": {"0.5 eV": 190, "0.75 eV": 98, "1 eV": 70, "1.25 eV": 49, "1.5 eV": 31, "2 eV": 13, "3 eV": 4.6, "5 eV": 0.9}, "plasmonic_quality_−ε1/ε2_at_633_nm": 3.0, "colour_CIELAB": {"L*": 97, "a*": 0, "b*": 0, "C*": 0}, "sunlight_absorbed_by_an_opaque_piece_percent": 8, "daylight_through_a_10_nm_film_percent": 12, "width_of_hyperbolic_range_eV": 0.0, "absorption_of_a_small_sphere_in_water_um2_per_um3": {"400 to 700 nm": 2.9, "700 to 1350 nm": 0.72}, "mean_interband_ε2_from_800_to_2500_nm": 79}, "structure": {"cell": {"a": 4.338, "b": 4.711, "c": 18.147}, "sites": [["In", "2a", 0, 0, 0], ["In", "4k", 0, 0, 0.2821], ["In", "4l", 0, 0.5, 0.1413], ["Ga", "2d", 0, 0, 0.5], ["Ga", "4l", 0, 0.5, 0.403]], "relaxed_in": "r²SCAN", "starting_structure": "a calculated one from the Alexandria database"}, "ground_state": {"method": "r²SCAN", "program": "dft", "energy_above_hull_meV_per_atom": 78, "magnetic_order": "none"}, "notes_on_the_results": {"notes": ["The free electrons' plasma energy is 9.52 eV (9.8 along a, 9.8 along b and 8.9 along c). With the transitions between bands, the lowest plasmon lies at 11.79 eV, where the mean ε₁ rises through zero and ε₂, with the free electrons' part, is 0.07.", "The mean ε₂ of the transitions between bands is already over 1 at 0.3 eV, the lowest energy that is looked at, so no onset is given. A clear window, in which it stays under 1 just above the plasmon, is looked for only where the plasmon lies under 5 eV.", "At 633 nm, depending on the polarisation, it reflects 91% along a, 93% along b and 90% along c, a contrast of 3 points.", "The absorption of a small sphere of it in water has no strong, clear peak between 0.5 and 5 eV, but rises to 45 μm² per μm³ by 5 eV. The sphere's plasmon needs ε₁ near −3.5 and a small ε₂."]}, "run_times": {"this_property": ["r²SCAN single point with independent-particle optics (8 atoms, 392 k-points, 109 bands, k·p interpolation between the k-points): 3.0 min on 4 vCPUs (AMD EPYC)."]}}